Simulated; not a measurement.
{"formula": "Zn3P2", "space_group": "P4_2/nmc", "property": "sound speeds, the Debye temperature, and rough estimates of the thermal conductivity", "method": {"name": "Christoffel's equation for sound, starting from the crystal as relaxed in SCAN", "program": "VASP 6.6.1", "run_in": "SCAN", "by_quantity": ["Debye temperature, longitudinal speed of sound, transverse speed of sound: SCAN, from the elastic constants"], "in_general": "The elastic constants, from strained cells in the ground state's own method, give the speeds and the Debye temperature. Cahill's model gives the conductivity of a glass, and Slack's formula a rough one for the crystal, with no scattering calculated and the anharmonicity guessed from Poisson's ratio. In our test on 51 measured crystals, with r²SCAN's elastic constants, Slack's was typically off by a factor of 2.6, either way. The ground state's own program gives the stresses. Our own scripts fit the elastic constants to them, and apply the published formulas."}, "caution": "Some of these results are doubtful; see the notes after them.", "values": {"longitudinal_sound_speed_of_a_polycrystal_in_km/s": 5.24, "shear_sound_speed_of_a_polycrystal_in_km/s": 2.88, "Debye_mean_of_the_sound_speeds_in_km/s": 3.2, "highest_sound_speed_in_any_direction_in_km/s": 5.61, "lowest_sound_speed_in_any_direction_in_km/s": 2.57, "acoustic_impedance_of_a_polycrystal_in_MRayl": 24.9, "Debye_temperature_from_the_elastic_constants_in_K": 363, "least_lattice_thermal_conductivity_at_300_K_by_Cahill's_model_in_W/(m_K)": 0.81, "lattice_thermal_conductivity_at_300_K_by_Slack's_formula_in_W/(m_K)": 2.1}, "structure": {"origin_choice": 2, "cell": {"a": 8, "c": 11.282}, "sites": [["Zn", "8g", 0.25, 0.0334, 0.1362], ["Zn", "8g", 0.25, 0.5022, 0.3965], ["Zn", "8g", 0.25, 0.5336, 0.8585], ["P", "4c", 0.75, 0.25, 0.0015], ["P", "4d", 0.25, 0.25, 0.4961], ["P", "8f", 0.0028, 0.9972, 0.25]], "relaxed_in": "SCAN", "starting_structure": "a measured one from the Crystallography Open Database"}, "notes_on_the_results": {"notes": ["Sound, from the elastic constants by VASP's SCAN: in a polycrystal 5.24 km/s lengthwise and 2.88 in shear, from a bulk modulus of 77.7 GPa, a shear modulus of 39.5 GPa and a density of 4.75 g/cm³. Its acoustic impedance is 24.9 MRayl.", "The three waves' speeds in km/s are 5.61, 2.93 and 2.57 along a; 4.86, 2.93 and 2.93 along c. Over all directions they range from 2.57 to 5.61.", "Debye temperature: 363 K, from a mean speed of 3.20 km/s, which is over the single crystal's directions and weights the slowest waves most.", "Cahill's model gives 0.81 W/(m K) at 300 K for the conductivity that its lattice would have as a glass, which is roughly the least that it could have.", "Slack's formula gives 2.1 W/(m K) at 300 K, for 40 atoms in the primitive cell and a Grüneisen parameter of 1.67, which is only guessed from Poisson's ratio, 0.28. No scattering of phonons was calculated.", "The constants are rough, as a strained cell's atoms didn't fully settle."], "on_the_method": {"caveats": ["The constants are rough, as a strained cell's atoms didn't fully settle."]}}, "run_times": {"this_calculation": ["The learned potential PET-OMat, finite-difference Hessian to precondition DFT's relaxation, 5 runs (40 atoms): 8 to 18 s each on 4 vCPUs, summing to 72 s.", "VASP, SCAN relaxation in a fixed cell for the elastic constants, unconverged, 2 runs (40 atoms, 72 k-points, 26 steps): 4.9 to 5.8 h each on 32 vCPUs.", "VASP, SCAN single point for the elastic constants, 3 runs (40 atoms, 72 k-points): 17 to 34 min each on 16 vCPUs (Intel Xeon), summing to 80 min.", "VASP, SCAN relaxation in a fixed cell for the elastic constants, 3 runs (40 atoms, 72 k-points): from 40 min (7 steps) to 2.7 h (16 steps) on 32 vCPUs, summing to 5.9 h.", "Together these used 553 vCPU-hours."]}}